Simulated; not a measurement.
{"formula": "Ba3SnTeS4", "space_group": "Cmcm", "property": "point defect", "of": {"defect": "F on S's site", "site": ["S", "8f", 0, 0.1068, 0.5475]}, "method": {"name": "r²SCAN+rVV10 supercell at one k-point, searched from several starting structures in PBEsol, corrected for its size, and set against HSE06's band edges", "program": "VASP 6.6.1, with our DFT code for the band edges and the permittivity, and pydefect 0.10.1 for the correction"}, "notes": ["Charges from +1 to −1 were calculated, in a supercell of 54 atoms whose images lie 9.8 Å apart. There, at one mean-value k-point, away from Γ, VASP relaxed twelve defect structures with PBEsol, and then, with r²SCAN+rVV10, the best at each charge that the defect held. A relaxation stops, often at its first step in the second functional, once it is predicted to gain under 4 meV more in the first or 8 meV in the second, and that gain is counted. One that runs out of steps may have up to 50 meV left. The size correction (after Kumagai and Oba) uses a static permittivity of 13 to 27 by axis. Of two sites it is on the one that is lowest at a charge of +1, by 0.06 eV in PBEsol. Its other charges were started only there, and on another site its levels may differ.", "The remaining notes are on the crystal's structure and ground state.", "The gap in r²SCAN+rVV10 is typically 20 to 30% too narrow, by our tests.", "With spin–orbit coupling a gap in r²SCAN+rVV10 is usually too narrow, so it needn't be nearer the real one than the gap without."], "caution": "Some of these results are doubtful; see the notes after them.", "structure": {"cell": {"a": 6.968, "b": 16.442, "c": 9.795}, "sites": [["Ba", "4c", 0, 0.0498, 0.25], ["Ba", "8f", 0, 0.3456, 0.0164], ["Sn", "4c", 0, 0.8162, 0.25], ["Te", "4c", 0, 0.504, 0.25], ["S", "8f", 0, 0.1068, 0.5475], ["S", "8g", 0.2264, 0.2313, 0.25]], "relaxed_in": "r²SCAN+rVV10", "starting_structure": "a calculated one from the Open Quantum Materials Database"}, "values": {"host_band_gap_eV": 2.76, "stable_charges": [1, -1], "transition_levels": [{"charges": "+1/-1", "above_valence_band_eV": 1.15, "below_conduction_band_eV": 1.61}], "formation_energy_with_fermi_level_at_valence_band_top_eV": {"+1": 0.17, "0": 1.58, "-1": 2.46}, "formation_energy_with_fermi_level_in_mid_gap_eV": 1.08, "growth_for_these_energies": {"favours_the_defect": "most", "chemical_potentials_from_elements_at_0_K_eV": {"F": -4.46, "S": -0.95}, "in_equilibrium_with": ["the phases into which the crystal would decompose, in its place", "solid BaS from the Materials Project", "solid Ba₇Sn₃S₁₃ from the Materials Project", "solid BaSnS₂ from the Materials Project", "solid Ba₂SnS₃F₂ from the Materials Project"]}, "capture_of_a_carrier": {"charge_before": 0, "captures": "hole", "zero_phonon_line_eV": 1.42, "relaxation_energy_eV": 1.38, "mean_phonon_energy_meV": null, "huang_rhys_factor": null, "classical_barrier_to_nonradiative_capture_eV": null, "emission_peak_if_radiative_eV": null, "emission_width_at_300_K_eV": null}}, "ground_state": {"method": "r²SCAN+rVV10", "program": "our DFT code", "energy_above_hull_meV_per_atom": 10, "magnetic_order": "none"}, "notes_on_the_results": {"notes": ["Aligned by the mean electrostatic potential, HSE06's valence-band top lies 0.31 eV below r²SCAN+rVV10's, and its conduction-band bottom 0.21 eV above r²SCAN+rVV10's, whose gap is 2.23 eV with the supercell's settings. These values leave out spin–orbit coupling, which narrows the ground state's gap by 0.13 eV. Unless it is said below, a deep level stays put while those edges move, so its depth changes by that edge's shift.", "The level (+1/−1) takes more than one electron at once (negative U), and there the charge 0 lies 0.27 eV higher.", "At a charge of +1, it has 1 Sn at 2.06 Å and 2 Ba at 2.79 to 3.16 Å, where S had 1 Sn at 2.35 Å and 2 Ba at 3.06 to 3.25 Å, and lies 0.6 Å off the site. At a charge of −1, it has 3 Ba at 2.57 to 2.75 Å, 1 Sn at 2.71 Å and 1 S at 3.00 Å, where S had 1 Sn at 2.35 Å and 2 Ba at 3.06 to 3.25 Å (of which 1 Ba is now 4.84 Å away), and lies 1.7 Å off the site.", "These energies put the crystal 10 meV per atom above its competing phases of other formulas, which is within the functional's error, so it is taken as level with them, which narrows the chemical potentials' range or fixes them.", "At a charge of 0 the defect can capture a hole from the valence-band top, which frees 1.42 eV. The atoms then rearrange, by 13.6 amu^½ Å in mass-weighted distance, and give 1.38 eV to phonons, so the emission peaks at 0.04 eV. Of that relaxation, 0.16 eV is the correction for the cell's size, mostly for the ions' polarisation beyond it. The motion and its forces are only those within the cell. An atom moves by 1.5 Å or more, so that distance is too long if a like site lies nearer. By the forces that set off that motion, the phonons' mean energy is 10 meV, and so the Huang–Rhys factor is 136. That makes the band 0.28 eV wide at half its height in the cold, and 0.63 eV at 300 K. The two states' parabolas cross 0.00 eV up, which is the classical barrier to capture without light. Any error in HSE06's gap passes into these energies. This capture is at the level (+1/0), 1.42 eV above the valence-band top and 1.34 eV below the conduction-band bottom. That isn't among the levels above, since the state at a charge of 0 misses being stable by 0.27 eV where it comes nearest. In that state, with one unpaired electron and 61% of the atoms' spin on one Sn and one S, it has 1 Sn at 2.49 Å and 3 Ba at 2.70 to 2.90 Å, where S had 1 Sn at 2.35 Å and 2 Ba at 3.06 to 3.25 Å (of which 1 Ba is now 4.54 Å away), and lies 1.3 Å off the site. One pair of parabolas doesn't describe so long a move, so the phonons' energy, the Huang–Rhys factor and the barrier can't be trusted. By these energies so much of what the capture frees goes to phonons that it would hardly give light, so its peak and width are only for information. The hole is taken from its band's edge, though by this method it first traps itself in this crystal, by 0.34 eV, which would lower the zero-phonon line by as much. In our tests in GaN, this method's emission peaks were 0.15 to 0.9 eV too low.", "At a charge of −1 at least one starting structure didn't settle, or rearranged the whole cell, and is left out.", "F₂ is taken as no richer than at 1000 K and 1 bar, and all else is at 0 K. With the Fermi level less than 0.30 eV below the conduction-band bottom its energy is below zero, so it would form until it had pushed the Fermi level back.", "Only the nearest neighbours are listed, so longer bonds may be left out. HSE06 often makes so wide a gap too narrow, by a few tenths of an eV or, in the widest, by over 2 eV, so levels may lie further from one edge or both than is given, and one just inside the true gap may be missed. The edges' error also passes into the formation energies of charged states, and of those with a shallow or localised carrier."], "on_the_method": {"known_error": "Twenty donors' levels were 0.15 eV from measured ones on average, but the seven deeper than 0.1 eV were 0.4 off and the worst 1.4; formation energies were 0.5 eV off for Schottky and Frenkel pairs, nearly all in halides, and a like calculation of neutral oxygen vacancies was 0.8 eV off."}}, "run_times": {"this_property": ["Our DFT code, r²SCAN single point, 2 runs (18 atoms): 21 s (72 k-points) and 22 s (24 k-points) on 4 vCPUs (AMD EPYC).", "Our DFT code, r²SCAN single point with band energies (18 atoms, 24 k-points, bands at 49 k-points): 18 s on 16 vCPUs (AMD EPYC).", "Our DFT code, r²SCAN single point with band energies (18 atoms, 24 k-points, bands at 8 k-points): 21 s on 4 vCPUs (AMD EPYC).", "Our DFT code, HSE06 single point (18 atoms, 32 k-points): 1.9 min on 32 vCPUs (Intel Xeon).", "Our DFT code, r²SCAN single point with band energies (18 atoms, 45 k-points, bands at 4 k-points): 22 s on 4 vCPUs (Intel Xeon).", "Our DFT code, r²SCAN DFPT Γ-point phonons, permittivity and Born charges with their ground state (18 atoms, 36 k-points, further k-points of its own for the field's response): 56 s on 16 vCPUs (AMD EPYC).", "Our DFT code, r²SCAN DFPT Γ-point phonons with their ground state (18 atoms, 120 k-points): 73 s on 16 vCPUs (AMD EPYC).", "pydefect, finite-size charge corrections, 13 runs: 2 to 4 s each on 4 vCPUs (AMD EPYC), summing to 31 s.", "Its runs, timed or not, include those on the perfect crystal, and any on an element, but not those behind its hull of competing phases."]}}